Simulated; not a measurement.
{"formula": "Fr2CoO3", "space_group": "Cmcm", "property": "effective masses", "method": {"name": "r²SCAN+U without spin–orbit coupling or phonons, as the bare bands' conductivity masses, averaged over each edge's carriers at 300 K", "program": "The DFT code and BoltzTraP2 26.3.1"}, "notes": ["A carrier's mass is the harmonic mean over directions.", "The distance to the next band is the least at one k-point, among the states within 0.1 eV of the edge.", "The moments are held in their order, which a real crystal may have lost at 300 K. Another order, even of nearly the same energy, can halve or double a heavy mass.", "These masses can depend strongly on the U, and with the same U two codes differed by a quarter in one of our tests. Real carriers in such a crystal may hop as small polarons, which are left out.", "The remaining notes are on the crystal's structure and ground state.", "Nearly all the compounds of Fr from which the hull is built are copies of like elements' compounds, so a missing competing phase is likelier than usual.", "In our tests on oxides, the gap in r²SCAN with a U missed measured ones by 0.5 eV on average, and was about as often too wide as too narrow.", "r²SCAN+U can choose the wrong magnetic order, or give one to a crystal that really has none."], "caution": "Some of these results are doubtful; see the notes after them.", "structure": {"cell": {"a": 13.449, "b": 6.942, "c": 6.067}, "sites": [["Fr", "8g", 0.1519, 0.2824, 0.25], ["Co", "4c", 0, 0.8477, 0.25], ["O", "4a", 0, 0, 0], ["O", "8g", 0.1105, 0.7144, 0.25]], "relaxed_in": "r²SCAN+U (U = 2.3 eV on Co)", "starting_structure": "a guess, made by putting other elements into another crystal's structure, with its cell estimated from like compounds, by learned potentials and a fit to DFT's volumes"}, "values": {"electron_mass_mₑ": 13, "electron_masses_by_direction_mₑ": {"along c": 6.4, "along b": 25, "along a": 28}, "electron_density_of_states_mass_mₑ": 18, "effective_density_of_conduction_states_at_300_K_per_cm3": 1.9e+21, "distance_to_the_next_conduction_band_of_its_spin_eV": 0.0, "hole_mass_mₑ": 11, "hole_masses_by_direction_mₑ": {"along b": 7.8, "along a": 14, "along c": 15}, "hole_density_of_states_mass_mₑ": 9.9, "effective_density_of_valence_states_at_300_K_per_cm3": 7.8e+20, "distance_to_the_next_valence_band_of_its_spin_eV": 0.0}, "ground_state": {"method": "r²SCAN+U", "program": "dft", "energy_above_hull_meV_per_atom": 17, "magnetic_order": "antiferromagnetic"}, "notes_on_the_results": {"notes": ["Two bands of one spin meet at the conduction bottom, to within 5 meV.", "The gap of these bands, 1.77 eV, is well under HSE06's, 3.00, but HSE06 can overstate the gaps of such compounds, so either may be the nearer.", "The magnetic cell is twice as large as the crystal's primitive cell. That folds the bands, so the next band can be the same one, brought from another wavevector.", "The remaining notes are on the crystal's structure and ground state.", "The crystal lies 17 meV per atom above another structure of this formula, one built by analogy with a form of Cs₂CoO₃, in space group Cmce."], "on_the_method": {"known_error": "We have no test on magnets or on bands as narrow as its electrons' and holes', whose masses depend strongly on the functional and the U, and whose real carriers often hop as small polarons."}}, "run_times": {"this_property": ["r²SCAN+U single point with band energies, 6 runs (24 atoms, 64 k-points, spin-polarised): from 2.0 min (bands at 2 k-points) to 8.3 min (bands at 320 k-points) on 16 vCPUs (Intel Xeon), summing to 28 min.", "BoltzTraP2, band interpolation and Boltzmann transport (24 atoms, 28 bands, 235 irreducible k-points): 7 s on 4 vCPUs (AMD EPYC).", "Together these used 7.6 vCPU-hours."]}}